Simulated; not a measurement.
{"formula": "ZrCoSi", "space_group": "P4/nmm", "property": "relaxed structure and formation energy", "method": {"name": "r²SCAN", "program": "dft", "known_error": "On magnetic metals in our tests, it missed measured formation enthalpies by 0.08 eV per atom and volumes by 2% on average. Its competing phases and elements may have used any of our builds. Put on one zero, their energies agreed within 0.13 meV per atom in nine of ten, but about one magnetic run in fifty ended in another state."}, "notes": ["A learned potential took the relaxation's first steps, and DFT finished it. No distortion of lower symmetry was looked for, except any that an order of spins or orbitals brings, so the crystal may be unstable against one.", "The hull is built from a list of measured and predicted phases of these elements, in the same method. Most of those were relaxed by a learned potential and then loosely by DFT, which in a few left the potential's cell as it was.", "In our tests the cohesive energies of 22 transition metals missed by 0.4 eV per atom on average, and a compound carries its elements' errors in proportion.", "The states at the Fermi level are averaged over about 0.1 eV.", "The formation energy is relative to ω-Zr (lower in r²SCAN than its usual form), ferromagnetic fcc Co (lower in r²SCAN than its usual form) and diamond Si.", "r²SCAN puts the magnetic metals Cr, Fe and Co too low in energy beside many of their compounds, so one that has been made can seem unstable, most of all where that element is among its competing phases. In our tests, the formation energies of CoSb, Co₂P, Zr₂Co, HfCo₂, FeGe, FeSi and Cr₃Si lay about 0.1 to 0.2 eV per atom above measured ones, but those of Pt's alloys with Cr or Fe (CrPt₃, FePt, FePt₃ and Fe₃Pt) lay about as far below."], "caution": "Some of these results are doubtful; see the notes after them.", "structure": {"origin_choice": 2, "cell": {"a": 3.743, "c": 6.398}, "sites": [["Zr", "2c", 0.25, 0.25, 0.3294], ["Co", "2a", 0.75, 0.25, 0], ["Si", "2c", 0.25, 0.25, 0.7858]], "relaxed_in": "r²SCAN", "before_relaxation": {"source": "a calculated one from the Alexandria database", "space_group": "P4/nmm", "origin_choice": 2, "cell": {"a": 3.76, "c": 6.418}, "sites": [["Zr", "2c", 0.25, 0.25, 0.3314], ["Co", "2a", 0.75, 0.25, 0], ["Si", "2c", 0.25, 0.25, 0.784]]}}, "values": {"formation_energy_eV_per_atom": -0.8, "energy_above_hull_meV_per_atom": 14, "cohesive_energy_eV_per_atom": 5.83, "band_gap_eV": 0.0, "states_at_fermi_level_per_eV_per_atom": 0.76, "unenhanced_sommerfeld_coefficient_mJ_per_K2_per_mol_of_atoms": 1.79, "density_g_per_cm3": 6.6, "volume_Å3_per_atom": 14.94, "magnetic_order": "antiferromagnetic", "kind_of_order_is_decided_in_this_method": false, "net_moment_μB_per_formula_unit": 0.0, "dimensions_of_bonding": 3, "is_polar": false, "nearest_neighbours_Å": {"Co–Si": 2.32, "Zr–Si": 2.75}, "neighbours": {"Zr": "5 Si (4 at 2.75 and 1 at 2.92 Å), 4 Co at 2.82 Å and 8 Zr (4 at 3.43 and 4 at 3.74 Å) [1 more Si at 3.48 Å]", "Co": "4 Si at 2.32 Å, 4 Co at 2.65 Å and 4 Zr at 2.82 Å [distorted cuboctahedron]", "Si": "4 Co at 2.32 Å and 5 Zr (4 at 2.75 and 1 at 2.92 Å)"}, "shortest_distances_of_other_pairs_Å": {"Si–Si": 3.74}, "lowest_mixture_of_other_formulas": [{"formula": "Zr3Co2Si3", "space_group": "Cmcm", "share_of_atoms": 0.721, "formation_energy_eV_per_atom": -0.852, "structure_is_from": "the Materials Project"}, {"formula": "Zr6Co16Si7", "space_group": "Fm-3m", "share_of_atoms": 0.261, "formation_energy_eV_per_atom": -0.599, "structure_is_from": "the Materials Project"}, {"formula": "ZrCo", "space_group": "Pm-3m", "share_of_atoms": 0.018, "formation_energy_eV_per_atom": -0.318, "structure_is_from": "the Materials Project"}], "energy_above_that_mixture_meV_per_atom": -24}, "notes_on_the_results": {"notes": ["The crystal lies 14 meV per atom above another structure of this formula, one from the Materials Project in space group Pnma. That structure has a formation energy of −0.814 eV per atom and 14.8 Å³ per atom, and is listed with 12 atoms in its primitive cell. On its own mesh of k-points, that structure's gap is zero in r²SCAN. The Materials Project or the COD lists a sample in that space group.", "The magnetic order is undecided, since the lowest states are too close to rank with confidence. DFT often gives a metal weak moments that the real one lacks, so this one's may not be real."]}, "run_times": {"relaxation_and_ground_state": ["The learned potential PET-OMat, first guess at the structure, which DFT may not use (6 atoms): 12 s on 4 vCPUs (AMD EPYC).", "r²SCAN single point, 18 runs: from 3 s (6 atoms, 384 k-points, light settings) to 25 s (12 atoms, 200 k-points, spin-polarised, light settings) on 4 vCPUs, summing to 3.3 min.", "r²SCAN single point, 4 runs (spin-polarised): from 12 s (12 atoms, 250 k-points, light settings) to 78 s (24 atoms, 100 k-points, light settings) on 16 vCPUs, summing to 2.2 min.", "r²SCAN relaxation, 2 runs (6 atoms, 392 k-points, spin-polarised): 12 s (5 steps) and 14 s (6 steps) on 4 vCPUs (AMD EPYC).", "r²SCAN relaxation, 3 runs: from 5 s (6 atoms, 968 k-points, 5 steps) to 57 s (12 atoms, 484 k-points, spin-polarised, 6 steps) on 16 vCPUs, summing to 72 s.", "r²SCAN single point with band energies (12 atoms, 484 k-points, bands at 141 k-points, spin-polarised): 38 s on 16 vCPUs (Intel Xeon).", "Together these used 80 vCPU-minutes."]}}